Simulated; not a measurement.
{"formula": "Sc2AgSn3", "space_group": "C2/c", "property": "orbital make-up of the electronic states", "method": {"name": "r²SCAN, with Löwdin's projections of the states", "program": "our DFT code", "known_error": "In our tests on 61 crystals, our DFT code and VASP agreed within 0.05 eV on a centre and 1 point on a share nine times in ten, but another choice of orbitals often changes a share by 10 to 60% of itself, and typically moves a centre by 0.1 eV, or by 0.3 for an early metal's d and 0.7 for a metal's p."}, "notes": ["Our DFT code projects the states on free atoms' orbitals, made orthogonal by Löwdin's method, and our own script averages over energy, so counts and shares are approximate.", "A shell's centre is the mean energy of the middle 80% of its filled states, over all its element's atoms, and its marks are the means around their 10% and 90% points. Its count includes its share of the bonds, so a formally empty shell has one too.", "Energies are from the Fermi level, and states are counted down to −12 eV, or −17 for Sc 3d, Sn 5s and Sn 5p. A shell may have gaps between its marks, so its centre is a mean and needn't be a level. Weight in a distant band can pull a mark far out, and the centre too.", "Densities of states are of both spins, and are converged to about 5%, except beside narrow peaks and in dips. Those at the Fermi level are averaged over about 0.1 eV, so beside a steep edge they take in its tail.", "The rest of the states lies in shells that aren't named, such as most elements' outer s, or in no orbital, as between the atoms. Most metals' empty p shells aren't projected on, so their neighbours' counts and shares take in part of that weight.", "The d shell of Sc is wide enough to take in part of the neighbours' states, so its weight in the filled states and at the Fermi level can be too high.", "These states are calculated without spin–orbit coupling, which would split Sn 5p."], "values": {"filled_shells": {"Sc 3d": {"electrons_per_atom": 1.9, "centre_eV": -1.64, "lower_mark_eV": -5.6, "upper_mark_eV": -0.3}, "Ag 4d": {"electrons_per_atom": 9.8, "centre_eV": -5.09, "lower_mark_eV": -5.9, "upper_mark_eV": -4.1}, "Sn 5s": {"electrons_per_atom": 1.5, "centre_eV": -7.37, "lower_mark_eV": -9.5, "upper_mark_eV": -2.8}, "Sn 5p": {"electrons_per_atom": 2.9, "centre_eV": -2.8, "lower_mark_eV": -6.7, "upper_mark_eV": -0.7}}, "states_at_the_fermi_level_per_eV_per_atom": 0.53, "mean_states_per_eV_per_atom_in_ranges_from_the_fermi_level": {"−1.5 to 0 eV": 0.59, "−0.3 to 0 eV": 0.46, "0 to 0.3 eV": 0.45, "0 to 1.5 eV": 0.58}, "shares_at_the_fermi_level_percent": {"Sc 3d": 49, "Sn 5p": 35, "Sn 5s": 5, "Ag 4d": 3, "the rest": 8}, "states_at_the_fermi_level_per_eV_per_atom_of_its_element": {"Sc 3d": 0.78, "Ag 4d": 0.097, "Sn 5s": 0.052, "Sn 5p": 0.37}}, "structure": {"cell": {"a": 15.364, "b": 6.035, "c": 5.872, "beta": 100.21}, "sites": [["Sc", "8f", 0.1658, 0.134, 0.0856], ["Ag", "4e", 0, 0.4729, 0.25], ["Sn", "4e", 0, 0.9612, 0.25], ["Sn", "8f", 0.1633, 0.3667, 0.5756]], "relaxed_in": "r²SCAN", "starting_structure": "a calculated one from the Alexandria database"}, "ground_state": {"method": "r²SCAN", "program": "our DFT code", "energy_above_hull_meV_per_atom": 104, "magnetic_order": "none"}, "notes_on_the_results": {"notes": ["Within 1.5 eV of the Fermi level the density of states, per eV and atom and averaged over about 0.1 eV, is highest (0.82) at the upper end of that range. Within 1.5 eV of the Fermi level it is lowest (0.39) at −0.25 eV."]}, "run_times": {"this_property": ["Our DFT code, r²SCAN single point with density of states (12 atoms, 294 k-points, 12×12×12 k-mesh for the density of states): 2.1 min on 16 vCPUs (Intel Xeon)."]}}